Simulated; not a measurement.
{"material": "amorphous Si₀.₉Nb₀.₁O₂.₀₅ on 4H-SiC", "family": "amorphous insulators on GaN and silicon carbide", "design": {"channel": "4H-SiC", "host": "Si", "guest": "Nb", "share": 0.1, "nitrogen": 0}, "what": "one periodic stack of amorphous Si₀.₉Nb₀.₁O₂.₀₅ and 4H-SiC(0001), with two interfaces", "formula": "Nb4C120H24O84Si151", "method": "Quenched from the melt with the learned potential PET-MAD, and partly relaxed in r²SCAN with the channel's inner planes held. The barriers use this stack's line-up, HSE06 edges for the channel, and dielectric-dependent PBE0 edges for the vibrating glass. The channel is two mirrored halves, whose backs are capped with hydrogen and face each other across a gap.", "check_against_measurements": {"summary": "Barriers for holes were compared with 18 photoemission values from three groups, mostly of simple oxides on GaN. A change of insulator within one group's values was 0.63 eV off, against 1.03 eV for predicting no change, but among the metal oxides alone it was hardly better than predicting no change. Barriers for electrons failed the same check (1.6 eV off, no better than no change), and oxynitrides, the interface's own dipole and the other properties are unchecked.", "properties": {"barrier for holes": {"bar": "missed, with an error in a change of 0.63 eV, where 0.5 was allowed and predicting no change gives 1.03", "least_change_taken_as_resolved": "0.65 eV"}}, "failed": {"barrier for electrons": "an error in a change of 1.63 eV, against a bar of 0.50 and 1.60 for predicting no change"}}, "known_limit": "Against 12 measured cases on GaN and SiC, ten of this method's conduction edges were within about 0.8 eV, as often high as low. MgO's was about 3 eV too low, and that of an oxide of Al and Ti 1.5 eV too high. So a change in the barrier for electrons between insulators was no better than predicting none.", "caveats": ["By our own rule, a cell is partly crystallised if its cations' strongest Bragg peak is over half a perfect crystal's. Glassy ones have 0.15 to 0.4 of it, and some lie between.", "The hybrid's gaps of these glasses can miss those of real films by about 2 eV either way. Silica's is 9.9 eV against a measured 8.9 (Afanas'ev and Stesmans, 2000), and MgO's barriers on GaN are 2.3 eV for holes and 0.1 for electrons, against a measured 1.2 and 2.8 (Supardan and colleagues, 2019)."], "against_photoemission": "This very pair wasn't compared. In the check's SiO₂ on 4H-SiC, the insulator's conduction edge over the channel's valence edge is 0.13 eV above one group's measured value, and the barrier for holes is 0.88 eV above one group's measured value. This design may miss by another amount.", "quench_ps": 13.8, "partly_crystallised": false, "strongest_bragg_peak_of_the_cations": 0.318, "barriers_ev": {"electrons": 0.934, "holes": 4.537}, "r2scan_gap_at_one_k_point_ev": 0.782, "largest_force_left_ev_angstrom": 0.085, "structure_from_learned_potential": {"lattice_angstrom": [[9.228, 5.328, 0.0], [-9.228, 5.328, 0.0], [0.0, 0.0, 46.806]], "sites_fractional": [["Si", 0.0013, 0.5102, 0.5852], ["Si", 0.1711, 0.8454, 0.5861], ["Si", 0.008, 0.0127, 0.5871], ["Si", 0.1734, 0.3397, 0.5868], ["Si", 0.3296, 0.6724, 0.586], ["Si", 0.3355, 0.1739, 0.5866], ["Si", 0.506, 0.5158, 0.5862], ["Si", 0.6764, 0.8446, 0.5839], ["Si", 0.5001, 0.0093, 0.5866], ["Si", 0.6706, 0.3429, 0.5855], ["Si", 0.8368, 0.6744, 0.5832], ["Si", 0.8403, 0.1792, 0.588], ["C", 0.1672, 0.6756, 0.572], ["C", 0.3367, 0.0092, 0.5716], ["C", 0.1719, 0.175, 0.5718], ["C", 0.336, 0.508, 0.5728], ["C", 0.502, 0.84, 0.5736], ["C", 0.5025, 0.3431, 0.5737], ["C", 0.6706, 0.6751, 0.5706], ["C", 0.8408, 0.0134, 0.5727], ["C", 0.6707, 0.174, 0.5736], ["C", 0.8352, 0.5059, 0.5703], ["C", 0.0033, 0.8431, 0.5725], ["C", 0.0061, 0.3429, 0.5736], ["Si", 0.1665, 0.6682, 0.5318], ["Si", 0.3337, 0.0016, 0.5319], ["Si", 0.1675, 0.1678, 0.532], ["Si", 0.3335, 0.5009, 0.5322], ["Si", 0.4998, 0.8344, 0.5324], ["Si", 0.5, 0.3349, 0.5324], ["Si", 0.6669, 0.6674, 0.5311], ["Si", 0.8352, 0.0031, 0.5322], ["Si", 0.6675, 0.1677, 0.5325], ["Si", 0.8335, 0.5005, 0.531], ["Si", 0.001, 0.8356, 0.532], ["Si", 0.0009, 0.3345, 0.5325], ["C", 0.1667, 0.5, 0.5184], ["C", 0.3333, 0.8333, 0.5184], ["C", 0.1667, 1.0, 0.5184], ["C", 0.3333, 0.3333, 0.5184], ["C", 0.5, 0.6667, 0.5184], ["C", 0.5, 0.1667, 0.5184], ["C", 0.6667, 0.5, 0.5184], ["C", 0.8333, 0.8333, 0.5184], ["C", 0.6667, 1.0, 0.5184], ["C", 0.8333, 0.3333, 0.5184], ["C", 0.0, 0.6667, 0.5184], ["C", 0.0, 0.1667, 0.5184], ["Si", 0.1667, 0.5, 0.4779], ["Si", 0.3333, 0.8333, 0.4779], ["Si", 0.1667, 1.0, 0.4779], ["Si", 0.3333, 0.3333, 0.4779], ["Si", 0.5, 0.6667, 0.4779], ["Si", 0.5, 0.1667, 0.4779], ["Si", 0.6667, 0.5, 0.4779], ["Si", 0.8333, 0.8333, 0.4779], ["Si", 0.6667, 1.0, 0.4779], ["Si", 0.8333, 0.3333, 0.4779], ["Si", 0.0, 0.6667, 0.4779], ["Si", 0.0, 0.1667, 0.4779], ["C", 0.1667, 0.6667, 0.4644], ["C", 0.3333, 0.0, 0.4644], ["C", 0.1667, 0.1667, 0.4644], ["C", 0.3333, 0.5, 0.4644], ["C", 0.5, 0.8333, 0.4644], ["C", 0.5, 0.3333, 0.4644], ["C", 0.6667, 0.6667, 0.4644], ["C", 0.8333, 0.0, 0.4644], ["C", 0.6667, 0.1667, 0.4644], ["C", 0.8333, 0.5, 0.4644], ["C", 0.0, 0.8333, 0.4644], ["C", 0.0, 0.3333, 0.4644], ["Si", 0.1667, 0.6667, 0.4241], ["Si", 0.3333, 0.0, 0.4241], ["Si", 0.1667, 0.1667, 0.4241], ["Si", 0.3333, 0.5, 0.4241], ["Si", 0.5, 0.8333, 0.4241], ["Si", 0.5, 0.3333, 0.4241], ["Si", 0.6667, 0.6667, 0.4241], ["Si", 0.8333, 0.0, 0.4241], ["Si", 0.6667, 0.1667, 0.4241], ["Si", 0.8333, 0.5, 0.4241], ["Si", 0.0, 0.8333, 0.4241], ["Si", 0.0, 0.3333, 0.4241], ["C", 1.0, 0.5, 0.4108], ["C", 0.1667, 0.8333, 0.4108], ["C", 0.0, 0.0, 0.4108], ["C", 0.1667, 0.3333, 0.4108], ["C", 0.3333, 0.6667, 0.4108], ["C", 0.3333, 0.1667, 0.4108], ["C", 0.5, 0.5, 0.4108], ["C", 0.6667, 0.8333, 0.4108], ["C", 0.5, 1.0, 0.4108], ["C", 0.6667, 0.3333, 0.4108], ["C", 0.8333, 0.6667, 0.4108], ["C", 0.8333, 0.1667, 0.4108], ["Si", 1.0, 0.5, 0.3703], ["Si", 0.1667, 0.8333, 0.3703], ["Si", 0.0, 0.0, 0.3703], ["Si", 0.1667, 0.3333, 0.3703], ["Si", 0.3333, 0.6667, 0.3703], ["Si", 0.3333, 0.1667, 0.3703], ["Si", 0.5, 0.5, 0.3703], ["Si", 0.6667, 0.8333, 0.3703], ["Si", 0.5, 1.0, 0.3703], ["Si", 0.6667, 0.3333, 0.3703], ["Si", 0.8333, 0.6667, 0.3703], ["Si", 0.8333, 0.1667, 0.3703], ["C", 0.1667, 0.6667, 0.3568], ["C", 0.3333, 0.0, 0.3568], ["C", 0.1667, 0.1667, 0.3568], ["C", 0.3333, 0.5, 0.3568], ["C", 0.5, 0.8333, 0.3568], ["C", 0.5, 0.3333, 0.3568], ["C", 0.6667, 0.6667, 0.3568], ["C", 0.8333, 0.0, 0.3568], ["C", 0.6667, 0.1667, 0.3568], ["C", 0.8333, 0.5, 0.3568], ["C", 0.0, 0.8333, 0.3568], ["C", 0.0, 0.3333, 0.3568], ["H", 0.1667, 0.6667, 0.334], ["H", 0.3333, 0.0, 0.334], ["H", 0.1667, 0.1667, 0.334], ["H", 0.3333, 0.5, 0.334], ["H", 0.5, 0.8333, 0.334], ["H", 0.5, 0.3333, 0.334], ["H", 0.6667, 0.6667, 0.334], ["H", 0.8333, 0.0, 0.334], ["H", 0.6667, 0.1667, 0.334], ["H", 0.8333, 0.5, 0.334], ["H", 0.0, 0.8333, 0.334], ["H", 0.0, 0.3333, 0.334], ["Si", 0.988, 0.4941, 0.9996], ["Si", 0.1653, 0.8315, 0.0002], ["Si", 0.9962, 0.001, 0.9998], ["Si", 0.1636, 0.3315, 0.0018], ["Si", 0.3263, 0.6624, 0.0033], ["Si", 0.3269, 0.1619, 0.0007], ["Si", 0.5005, 0.5052, 0.0009], ["Si", 0.6621, 0.8314, 0.002], ["Si", 0.494, 0.9858, 0.9979], ["Si", 0.6471, 0.324, 0.9971], ["Si", 0.8276, 0.6599, 0.9998], ["Si", 0.8311, 0.1652, 0.0001], ["C", 0.1568, 0.6612, 0.0136], ["C", 0.333, 0.9968, 0.0129], ["C", 0.1627, 0.1633, 0.0143], ["C", 0.3304, 0.497, 0.0142], ["C", 0.4952, 0.8289, 0.0156], ["C", 0.4922, 0.332, 0.0133], ["C", 0.6677, 0.6674, 0.0144], ["C", 0.83, 0.9988, 0.0139], ["C", 0.6591, 0.1615, 0.0102], ["C", 0.8205, 0.4903, 0.0128], ["C", 0.9963, 0.8315, 0.0118], ["C", 0.9958, 0.3328, 0.0139], ["Si", 0.1644, 0.6657, 0.054], ["Si", 0.3338, 0.9993, 0.0535], ["Si", 0.1661, 0.1659, 0.0542], ["Si", 0.3331, 0.4992, 0.0544], ["Si", 0.4995, 0.8335, 0.0547], ["Si", 0.4992, 0.3334, 0.0537], ["Si", 0.6673, 0.6669, 0.0542], ["Si", 0.8331, 0.0, 0.054], ["Si", 0.665, 0.1659, 0.0526], ["Si", 0.8302, 0.4974, 0.0534], ["Si", 0.9992, 0.8332, 0.0532], ["Si", 0.9991, 0.3336, 0.054], ["C", 0.1667, 0.5, 0.0671], ["C", 0.3333, 0.8333, 0.0671], ["C", 0.1667, 1.0, 0.0671], ["C", 0.3333, 0.3333, 0.0671], ["C", 0.5, 0.6667, 0.0671], ["C", 0.5, 0.1667, 0.0671], ["C", 0.6667, 0.5, 0.0671], ["C", 0.8333, 0.8333, 0.0671], ["C", 0.6667, 1.0, 0.0671], ["C", 0.8333, 0.3333, 0.0671], ["C", 0.0, 0.6667, 0.0671], ["C", 0.0, 0.1667, 0.0671], ["Si", 0.1667, 0.5, 0.1076], ["Si", 0.3333, 0.8333, 0.1076], ["Si", 0.1667, 1.0, 0.1076], ["Si", 0.3333, 0.3333, 0.1076], ["Si", 0.5, 0.6667, 0.1076], ["Si", 0.5, 0.1667, 0.1076], ["Si", 0.6667, 0.5, 0.1076], ["Si", 0.8333, 0.8333, 0.1076], ["Si", 0.6667, 1.0, 0.1076], ["Si", 0.8333, 0.3333, 0.1076], ["Si", 0.0, 0.6667, 0.1076], ["Si", 0.0, 0.1667, 0.1076], ["C", 0.1667, 0.6667, 0.1211], ["C", 0.3333, 0.0, 0.1211], ["C", 0.1667, 0.1667, 0.1211], ["C", 0.3333, 0.5, 0.1211], ["C", 0.5, 0.8333, 0.1211], ["C", 0.5, 0.3333, 0.1211], ["C", 0.6667, 0.6667, 0.1211], ["C", 0.8333, 0.0, 0.1211], ["C", 0.6667, 0.1667, 0.1211], ["C", 0.8333, 0.5, 0.1211], ["C", 0.0, 0.8333, 0.1211], ["C", 0.0, 0.3333, 0.1211], ["Si", 0.1667, 0.6667, 0.1614], ["Si", 0.3333, 0.0, 0.1614], ["Si", 0.1667, 0.1667, 0.1614], ["Si", 0.3333, 0.5, 0.1614], ["Si", 0.5, 0.8333, 0.1614], ["Si", 0.5, 0.3333, 0.1614], ["Si", 0.6667, 0.6667, 0.1614], ["Si", 0.8333, 0.0, 0.1614], ["Si", 0.6667, 0.1667, 0.1614], ["Si", 0.8333, 0.5, 0.1614], ["Si", 0.0, 0.8333, 0.1614], ["Si", 0.0, 0.3333, 0.1614], ["C", 1.0, 0.5, 0.1747], ["C", 0.1667, 0.8333, 0.1747], ["C", 0.0, 0.0, 0.1747], ["C", 0.1667, 0.3333, 0.1747], ["C", 0.3333, 0.6667, 0.1747], ["C", 0.3333, 0.1667, 0.1747], ["C", 0.5, 0.5, 0.1747], ["C", 0.6667, 0.8333, 0.1747], ["C", 0.5, 1.0, 0.1747], ["C", 0.6667, 0.3333, 0.1747], ["C", 0.8333, 0.6667, 0.1747], ["C", 0.8333, 0.1667, 0.1747], ["Si", 1.0, 0.5, 0.2152], ["Si", 0.1667, 0.8333, 0.2152], ["Si", 0.0, 0.0, 0.2152], ["Si", 0.1667, 0.3333, 0.2152], ["Si", 0.3333, 0.6667, 0.2152], ["Si", 0.3333, 0.1667, 0.2152], ["Si", 0.5, 0.5, 0.2152], ["Si", 0.6667, 0.8333, 0.2152], ["Si", 0.5, 1.0, 0.2152], ["Si", 0.6667, 0.3333, 0.2152], ["Si", 0.8333, 0.6667, 0.2152], ["Si", 0.8333, 0.1667, 0.2152], ["C", 0.1667, 0.6667, 0.2286], ["C", 0.3333, 0.0, 0.2286], ["C", 0.1667, 0.1667, 0.2286], ["C", 0.3333, 0.5, 0.2286], ["C", 0.5, 0.8333, 0.2286], ["C", 0.5, 0.3333, 0.2286], ["C", 0.6667, 0.6667, 0.2286], ["C", 0.8333, 0.0, 0.2286], ["C", 0.6667, 0.1667, 0.2286], ["C", 0.8333, 0.5, 0.2286], ["C", 0.0, 0.8333, 0.2286], ["C", 0.0, 0.3333, 0.2286], ["H", 0.1667, 0.6667, 0.2515], ["H", 0.3333, 0.0, 0.2515], ["H", 0.1667, 0.1667, 0.2515], ["H", 0.3333, 0.5, 0.2515], ["H", 0.5, 0.8333, 0.2515], ["H", 0.5, 0.3333, 0.2515], ["H", 0.6667, 0.6667, 0.2515], ["H", 0.8333, 0.0, 0.2515], ["H", 0.6667, 0.1667, 0.2515], ["H", 0.8333, 0.5, 0.2515], ["H", 0.0, 0.8333, 0.2515], ["H", 0.0, 0.3333, 0.2515], ["O", 0.1847, 0.3306, 0.6217], ["O", 0.4845, 0.0185, 0.6211], ["O", 0.9789, 0.8956, 0.8459], ["Si", 0.5875, 0.0367, 0.8116], ["O", 0.1715, 0.9108, 0.7768], ["Si", 0.3016, 0.7799, 0.8825], ["O", 0.2598, 0.5705, 0.6751], ["O", 0.2848, 0.779, 0.9176], ["Si", 0.1682, 0.8196, 0.9318], ["O", 0.7987, 0.0182, 0.747], ["O", 0.8315, 0.6625, 0.8752], ["O", 0.0154, 0.212, 0.9196], ["Si", 0.5024, 0.5411, 0.9326], ["O", 0.0126, 0.6877, 0.9243], ["Si", 0.8743, 0.2085, 0.6574], ["O", 0.9642, 0.4915, 0.9645], ["Si", 0.3073, 0.0532, 0.8924], ["O", 0.2351, 0.1139, 0.8697], ["Si", 0.5199, 0.759, 0.847], ["O", 0.7677, 0.6711, 0.7172], ["Si", 0.6195, 0.1454, 0.6933], ["O", 0.7252, 0.0335, 0.7988], ["O", 0.7664, 0.9652, 0.8997], ["O", 0.186, 0.8665, 0.6204], ["O", 0.9789, 0.5181, 0.62], ["O", 0.335, 0.6691, 0.969], ["O", 0.1629, 0.1419, 0.7584], ["Si", 0.6518, 0.9271, 0.728], ["O", 0.6834, 0.7888, 0.853], ["O", 0.5211, 0.5545, 0.6209], ["O", 0.4255, 0.7404, 0.8754], ["O", 0.9541, 0.5769, 0.7135], ["O", 0.8258, 0.6388, 0.9649], ["O", 0.1623, 0.1155, 0.8157], ["Si", 0.3356, 0.936, 0.764], ["Si", 0.4483, 0.2513, 0.9422], ["Si", 0.8917, 0.5628, 0.9437], ["O", 0.2865, 0.5368, 0.7282], ["O", 0.5263, 0.5376, 0.967], ["O", 0.1482, 0.6641, 0.8673], ["Si", 0.8637, 0.4442, 0.6902], ["O", 0.2944, 0.7878, 0.7478], ["Si", 0.1508, 0.209, 0.7891], ["O", 0.1997, 0.0484, 0.6675], ["O", 0.2715, 0.3727, 0.7967], ["O", 0.5078, 0.7519, 0.6558], ["Si", 0.7208, 0.5152, 0.8924], ["Si", 0.3595, 0.6773, 0.7487], ["O", 0.3251, 0.1542, 0.9658], ["Si", 0.7413, 0.3118, 0.8527], ["O", 0.7115, 0.6969, 0.6632], ["Si", 0.3225, 0.4926, 0.6957], ["O", 0.2576, 0.3306, 0.6833], ["O", 0.3347, 0.0481, 0.7401], ["Si", 0.9212, 0.697, 0.7276], ["Nb", 0.8853, 0.1363, 0.8883], ["O", 0.4875, 0.9439, 0.9629], ["O", 0.8528, 0.1984, 0.6229], ["Si", 0.1667, 0.0019, 0.7467], ["O", 0.826, 0.5255, 0.6655], ["O", 0.3286, 0.6291, 0.7816], ["Si", 0.8335, 0.5181, 0.6315], ["Si", 0.2964, 0.5266, 0.8082], ["O", 0.7017, 0.8439, 0.6181], ["Si", 0.0641, 0.5779, 0.8381], ["O", 0.5877, 0.0323, 0.7202], ["Si", 0.8145, 0.7551, 0.8501], ["O", 0.0108, 0.1456, 0.8582], ["O", 0.3478, 0.9472, 0.8744], ["O", 0.4427, 0.1645, 0.9129], ["O", 0.1788, 0.8371, 0.9657], ["O", 0.4983, 0.5672, 0.6996], ["O", 0.9915, 0.1922, 0.7877], ["O", 0.3301, 0.1689, 0.6219], ["O", 0.6919, 0.8578, 0.702], ["O", 0.8995, 0.9142, 0.7867], ["O", 0.1538, 0.5061, 0.8249], ["Nb", 0.1565, 0.1837, 0.6505], ["O", 0.1489, 0.3187, 0.9671], ["O", 0.0424, 0.8735, 0.7273], ["O", 0.7166, 0.1121, 0.6715], ["O", 0.3999, 0.3649, 0.9297], ["O", 0.719, 0.313, 0.7052], ["O", 0.6918, 0.3686, 0.6204], ["O", 0.4357, 0.6079, 0.8293], ["O", 0.6006, 0.3086, 0.9621], ["O", 0.4761, 0.1198, 0.6775], ["O", 0.4623, 0.005, 0.7876], ["O", 0.2994, 0.6606, 0.6202], ["O", 0.0601, 0.6967, 0.8167], ["O", 0.7843, 0.461, 0.9185], ["Si", 0.0066, 0.18, 0.9531], ["Si", 0.3389, 0.7043, 0.6533], ["O", 0.9799, 0.1479, 0.6669], ["O", 0.9428, 0.3673, 0.6739], ["O", 0.5202, 0.8976, 0.8325], ["O", 0.6419, 0.1919, 0.8282], ["O", 0.6565, 0.3845, 0.8687], ["Si", 0.1014, 0.0695, 0.8477], ["Nb", 0.9566, 0.7704, 0.7954], ["Nb", 0.3334, 0.0039, 0.6479], ["O", 0.6207, 0.5675, 0.9082], ["O", 0.9055, 0.6628, 0.7627], ["O", 0.6415, 0.8278, 0.9674], ["O", 0.8985, 0.4458, 0.8427], ["O", 0.1812, 0.9589, 0.9156], ["O", 0.3113, 0.8304, 0.6652], ["Si", 0.8513, 0.0369, 0.7794], ["O", 0.776, 0.2235, 0.8768], ["O", 0.4765, 0.6781, 0.9274], ["O", 0.0307, 0.0374, 0.6212], ["O", 0.5333, 0.7876, 0.7465], ["Si", 0.6631, 0.6963, 0.6956], ["Si", 0.4839, 0.7876, 0.953], ["Si", 0.611, 0.707, 0.6386], ["O", 0.8322, 0.658, 0.6181], ["O", 0.0009, 0.0318, 0.965], ["O", 0.7952, 0.6708, 0.8197], ["O", 0.8582, 0.1712, 0.9655]]}, "structure_after_r2scan": {"lattice_angstrom": [[9.228, 5.328, 0.0], [-9.228, 5.328, 0.0], [0.0, 0.0, 46.806]], "sites_fractional": [["Si", 0.0018, 0.5061, 0.5848], ["Si", 0.1712, 0.8408, 0.5855], ["Si", 0.0075, 0.008, 0.5861], ["Si", 0.1739, 0.3358, 0.5864], ["Si", 0.331, 0.6687, 0.5857], ["Si", 0.3356, 0.1701, 0.5864], ["Si", 0.5063, 0.5122, 0.5857], ["Si", 0.6762, 0.8406, 0.5837], ["Si", 0.5006, 0.0058, 0.5861], ["Si", 0.6708, 0.3394, 0.585], ["Si", 0.8372, 0.6704, 0.5831], ["Si", 0.8398, 0.1745, 0.5871], ["C", 0.1681, 0.6719, 0.572], ["C", 0.3368, 0.0058, 0.5714], ["C", 0.1719, 0.1714, 0.5716], ["C", 0.3364, 0.5047, 0.5726], ["C", 0.5027, 0.837, 0.5736], ["C", 0.5025, 0.3399, 0.5737], ["C", 0.6714, 0.672, 0.5706], ["C", 0.8402, 0.0093, 0.5724], ["C", 0.6706, 0.1709, 0.5733], ["C", 0.8357, 0.5029, 0.5701], ["C", 0.0034, 0.839, 0.5723], ["C", 0.0062, 0.3393, 0.5734], ["Si", 0.1666, 0.6675, 0.5318], ["Si", 0.3336, 0.0011, 0.5317], ["Si", 0.1676, 0.1672, 0.5318], ["Si", 0.3335, 0.5003, 0.5321], ["Si", 0.4999, 0.8338, 0.5323], ["Si", 0.4999, 0.3343, 0.5324], ["Si", 0.6671, 0.6669, 0.5311], ["Si", 0.835, 0.0022, 0.532], ["Si", 0.6674, 0.1672, 0.5323], ["Si", 0.8336, 0.5001, 0.5309], ["Si", 0.0008, 0.8347, 0.5319], ["Si", 0.0012, 0.3341, 0.5324], ["C", 0.1667, 0.5, 0.5184], ["C", 0.3333, 0.8333, 0.5184], ["C", 0.1667, 1.0, 0.5184], ["C", 0.3333, 0.3333, 0.5184], ["C", 0.5, 0.6667, 0.5184], ["C", 0.5, 0.1667, 0.5184], ["C", 0.6667, 0.5, 0.5184], ["C", 0.8333, 0.8333, 0.5184], ["C", 0.6667, 1.0, 0.5184], ["C", 0.8333, 0.3333, 0.5184], ["C", 0.0, 0.6667, 0.5184], ["C", 0.0, 0.1667, 0.5184], ["Si", 0.1667, 0.5, 0.4779], ["Si", 0.3333, 0.8333, 0.4779], ["Si", 0.1667, 1.0, 0.4779], ["Si", 0.3333, 0.3333, 0.4779], ["Si", 0.5, 0.6667, 0.4779], ["Si", 0.5, 0.1667, 0.4779], ["Si", 0.6667, 0.5, 0.4779], ["Si", 0.8333, 0.8333, 0.4779], ["Si", 0.6667, 1.0, 0.4779], ["Si", 0.8333, 0.3333, 0.4779], ["Si", 0.0, 0.6667, 0.4779], ["Si", 0.0, 0.1667, 0.4779], ["C", 0.1667, 0.6667, 0.4644], ["C", 0.3333, 0.0, 0.4644], ["C", 0.1667, 0.1667, 0.4644], ["C", 0.3333, 0.5, 0.4644], ["C", 0.5, 0.8333, 0.4644], ["C", 0.5, 0.3333, 0.4644], ["C", 0.6667, 0.6667, 0.4644], ["C", 0.8333, 0.0, 0.4644], ["C", 0.6667, 0.1667, 0.4644], ["C", 0.8333, 0.5, 0.4644], ["C", 0.0, 0.8333, 0.4644], ["C", 0.0, 0.3333, 0.4644], ["Si", 0.1667, 0.6667, 0.4241], ["Si", 0.3333, 0.0, 0.4241], ["Si", 0.1667, 0.1667, 0.4241], ["Si", 0.3333, 0.5, 0.4241], ["Si", 0.5, 0.8333, 0.4241], ["Si", 0.5, 0.3333, 0.4241], ["Si", 0.6667, 0.6667, 0.4241], ["Si", 0.8333, 0.0, 0.4241], ["Si", 0.6667, 0.1667, 0.4241], ["Si", 0.8333, 0.5, 0.4241], ["Si", 0.0, 0.8333, 0.4241], ["Si", 0.0, 0.3333, 0.4241], ["C", 1.0, 0.5, 0.4108], ["C", 0.1667, 0.8333, 0.4108], ["C", 0.0, 0.0, 0.4108], ["C", 0.1667, 0.3333, 0.4108], ["C", 0.3333, 0.6667, 0.4108], ["C", 0.3333, 0.1667, 0.4108], ["C", 0.5, 0.5, 0.4108], ["C", 0.6667, 0.8333, 0.4108], ["C", 0.5, 1.0, 0.4108], ["C", 0.6667, 0.3333, 0.4108], ["C", 0.8333, 0.6667, 0.4108], ["C", 0.8333, 0.1667, 0.4108], ["Si", 1.0, 0.5, 0.3703], ["Si", 0.1667, 0.8333, 0.3703], ["Si", 0.0, 0.0, 0.3703], ["Si", 0.1667, 0.3333, 0.3703], ["Si", 0.3333, 0.6667, 0.3703], ["Si", 0.3333, 0.1667, 0.3703], ["Si", 0.5, 0.5, 0.3703], ["Si", 0.6667, 0.8333, 0.3703], ["Si", 0.5, 1.0, 0.3703], ["Si", 0.6667, 0.3333, 0.3703], ["Si", 0.8333, 0.6667, 0.3703], ["Si", 0.8333, 0.1667, 0.3703], ["C", 0.1667, 0.6667, 0.3568], ["C", 0.3333, 0.0, 0.3568], ["C", 0.1667, 0.1667, 0.3568], ["C", 0.3333, 0.5, 0.3568], ["C", 0.5, 0.8333, 0.3568], ["C", 0.5, 0.3333, 0.3568], ["C", 0.6667, 0.6667, 0.3568], ["C", 0.8333, 0.0, 0.3568], ["C", 0.6667, 0.1667, 0.3568], ["C", 0.8333, 0.5, 0.3568], ["C", 0.0, 0.8333, 0.3568], ["C", 0.0, 0.3333, 0.3568], ["H", 0.1667, 0.6667, 0.334], ["H", 0.3333, 0.0, 0.334], ["H", 0.1667, 0.1667, 0.334], ["H", 0.3333, 0.5, 0.334], ["H", 0.5, 0.8333, 0.334], ["H", 0.5, 0.3333, 0.334], ["H", 0.6667, 0.6667, 0.334], ["H", 0.8333, 0.0, 0.334], ["H", 0.6667, 0.1667, 0.334], ["H", 0.8333, 0.5, 0.334], ["H", 0.0, 0.8333, 0.334], ["H", 0.0, 0.3333, 0.334], ["Si", 0.9888, 0.4912, 0.9999], ["Si", 0.1654, 0.828, 0.9999], ["Si", 0.9966, 0.9981, 0.9999], ["Si", 0.1639, 0.3291, 0.0017], ["Si", 0.3267, 0.659, 0.003], ["Si", 0.3265, 0.1588, 0.0005], ["Si", 0.501, 0.5014, 0.0006], ["Si", 0.6634, 0.8287, 0.0019], ["Si", 0.4946, 0.9827, 0.9973], ["Si", 0.6473, 0.3208, 0.9971], ["Si", 0.8284, 0.6572, 0.9994], ["Si", 0.8317, 0.1627, 0.9998], ["C", 0.158, 0.6589, 0.0134], ["C", 0.3329, 0.9939, 0.0124], ["C", 0.1631, 0.1611, 0.0142], ["C", 0.3309, 0.4943, 0.014], ["C", 0.4957, 0.8263, 0.0152], ["C", 0.4921, 0.329, 0.0132], ["C", 0.6681, 0.6645, 0.014], ["C", 0.8302, 0.9964, 0.0138], ["C", 0.6597, 0.1588, 0.0099], ["C", 0.821, 0.4881, 0.0127], ["C", 0.9968, 0.8289, 0.0115], ["C", 0.9962, 0.3303, 0.0138], ["Si", 0.1646, 0.6651, 0.0539], ["Si", 0.334, 0.9987, 0.0533], ["Si", 0.1662, 0.1656, 0.0541], ["Si", 0.3331, 0.4986, 0.0542], ["Si", 0.4994, 0.833, 0.0545], ["Si", 0.499, 0.3329, 0.0536], ["Si", 0.6675, 0.6664, 0.0541], ["Si", 0.833, 0.9995, 0.0539], ["Si", 0.6651, 0.1652, 0.0526], ["Si", 0.8301, 0.497, 0.0533], ["Si", 0.9992, 0.8328, 0.0532], ["Si", 0.9991, 0.3331, 0.0539], ["C", 0.1667, 0.5, 0.0671], ["C", 0.3333, 0.8333, 0.0671], ["C", 0.1667, 1.0, 0.0671], ["C", 0.3333, 0.3333, 0.0671], ["C", 0.5, 0.6667, 0.0671], ["C", 0.5, 0.1667, 0.0671], ["C", 0.6667, 0.5, 0.0671], ["C", 0.8333, 0.8333, 0.0671], ["C", 0.6667, 1.0, 0.0671], ["C", 0.8333, 0.3333, 0.0671], ["C", 0.0, 0.6667, 0.0671], ["C", 0.0, 0.1667, 0.0671], ["Si", 0.1667, 0.5, 0.1076], ["Si", 0.3333, 0.8333, 0.1076], ["Si", 0.1667, 1.0, 0.1076], ["Si", 0.3333, 0.3333, 0.1076], ["Si", 0.5, 0.6667, 0.1076], ["Si", 0.5, 0.1667, 0.1076], ["Si", 0.6667, 0.5, 0.1076], ["Si", 0.8333, 0.8333, 0.1076], ["Si", 0.6667, 1.0, 0.1076], ["Si", 0.8333, 0.3333, 0.1076], ["Si", 0.0, 0.6667, 0.1076], ["Si", 0.0, 0.1667, 0.1076], ["C", 0.1667, 0.6667, 0.1211], ["C", 0.3333, 0.0, 0.1211], ["C", 0.1667, 0.1667, 0.1211], ["C", 0.3333, 0.5, 0.1211], ["C", 0.5, 0.8333, 0.1211], ["C", 0.5, 0.3333, 0.1211], ["C", 0.6667, 0.6667, 0.1211], ["C", 0.8333, 0.0, 0.1211], ["C", 0.6667, 0.1667, 0.1211], ["C", 0.8333, 0.5, 0.1211], ["C", 0.0, 0.8333, 0.1211], ["C", 0.0, 0.3333, 0.1211], ["Si", 0.1667, 0.6667, 0.1614], ["Si", 0.3333, 0.0, 0.1614], ["Si", 0.1667, 0.1667, 0.1614], ["Si", 0.3333, 0.5, 0.1614], ["Si", 0.5, 0.8333, 0.1614], ["Si", 0.5, 0.3333, 0.1614], ["Si", 0.6667, 0.6667, 0.1614], ["Si", 0.8333, 0.0, 0.1614], ["Si", 0.6667, 0.1667, 0.1614], ["Si", 0.8333, 0.5, 0.1614], ["Si", 0.0, 0.8333, 0.1614], ["Si", 0.0, 0.3333, 0.1614], ["C", 1.0, 0.5, 0.1747], ["C", 0.1667, 0.8333, 0.1747], ["C", 0.0, 0.0, 0.1747], ["C", 0.1667, 0.3333, 0.1747], ["C", 0.3333, 0.6667, 0.1747], ["C", 0.3333, 0.1667, 0.1747], ["C", 0.5, 0.5, 0.1747], ["C", 0.6667, 0.8333, 0.1747], ["C", 0.5, 1.0, 0.1747], ["C", 0.6667, 0.3333, 0.1747], ["C", 0.8333, 0.6667, 0.1747], ["C", 0.8333, 0.1667, 0.1747], ["Si", 1.0, 0.5, 0.2152], ["Si", 0.1667, 0.8333, 0.2152], ["Si", 0.0, 0.0, 0.2152], ["Si", 0.1667, 0.3333, 0.2152], ["Si", 0.3333, 0.6667, 0.2152], ["Si", 0.3333, 0.1667, 0.2152], ["Si", 0.5, 0.5, 0.2152], ["Si", 0.6667, 0.8333, 0.2152], ["Si", 0.5, 1.0, 0.2152], ["Si", 0.6667, 0.3333, 0.2152], ["Si", 0.8333, 0.6667, 0.2152], ["Si", 0.8333, 0.1667, 0.2152], ["C", 0.1667, 0.6667, 0.2286], ["C", 0.3333, 0.0, 0.2286], ["C", 0.1667, 0.1667, 0.2286], ["C", 0.3333, 0.5, 0.2286], ["C", 0.5, 0.8333, 0.2286], ["C", 0.5, 0.3333, 0.2286], ["C", 0.6667, 0.6667, 0.2286], ["C", 0.8333, 0.0, 0.2286], ["C", 0.6667, 0.1667, 0.2286], ["C", 0.8333, 0.5, 0.2286], ["C", 0.0, 0.8333, 0.2286], ["C", 0.0, 0.3333, 0.2286], ["H", 0.1667, 0.6667, 0.2515], ["H", 0.3333, 0.0, 0.2515], ["H", 0.1667, 0.1667, 0.2515], ["H", 0.3333, 0.5, 0.2515], ["H", 0.5, 0.8333, 0.2515], ["H", 0.5, 0.3333, 0.2515], ["H", 0.6667, 0.6667, 0.2515], ["H", 0.8333, 0.0, 0.2515], ["H", 0.6667, 0.1667, 0.2515], ["H", 0.8333, 0.5, 0.2515], ["H", 0.0, 0.8333, 0.2515], ["H", 0.0, 0.3333, 0.2515], ["O", 0.1868, 0.3224, 0.6212], ["O", 0.4841, 0.0126, 0.6207], ["O", 0.9832, 0.8745, 0.8467], ["Si", 0.5939, 0.0135, 0.8119], ["O", 0.1769, 0.8883, 0.7771], ["Si", 0.3058, 0.7635, 0.8826], ["O", 0.2662, 0.5567, 0.6749], ["O", 0.283, 0.7606, 0.9174], ["Si", 0.1683, 0.804, 0.9316], ["O", 0.8004, 0.0038, 0.7477], ["O", 0.8309, 0.6376, 0.8743], ["O", 0.018, 0.2003, 0.9194], ["Si", 0.5056, 0.5331, 0.9322], ["O", 0.0123, 0.6742, 0.9234], ["Si", 0.8751, 0.1942, 0.6563], ["O", 0.965, 0.485, 0.9646], ["Si", 0.3137, 0.039, 0.8926], ["O", 0.2427, 0.096, 0.8687], ["Si", 0.5219, 0.7364, 0.8473], ["O", 0.774, 0.6519, 0.7161], ["Si", 0.6217, 0.1276, 0.6928], ["O", 0.7334, 0.0081, 0.8006], ["O", 0.7809, 0.9392, 0.8986], ["O", 0.1865, 0.8586, 0.62], ["O", 0.9793, 0.5122, 0.6197], ["O", 0.3373, 0.6622, 0.9685], ["O", 0.174, 0.1223, 0.7585], ["Si", 0.6572, 0.9105, 0.7279], ["O", 0.687, 0.7694, 0.852], ["O", 0.5225, 0.5497, 0.6205], ["O", 0.4298, 0.7236, 0.8757], ["O", 0.9605, 0.5592, 0.7127], ["O", 0.8283, 0.6349, 0.9643], ["O", 0.1638, 0.088, 0.8154], ["Si", 0.3423, 0.9129, 0.7643], ["Si", 0.4473, 0.2438, 0.9423], ["Si", 0.8921, 0.5546, 0.944], ["O", 0.2915, 0.5168, 0.7281], ["O", 0.529, 0.5294, 0.9665], ["O", 0.1561, 0.6491, 0.8661], ["Si", 0.8644, 0.4275, 0.6893], ["O", 0.2956, 0.761, 0.7493], ["Si", 0.157, 0.1859, 0.7893], ["O", 0.1996, 0.0346, 0.6668], ["O", 0.2775, 0.3485, 0.7975], ["O", 0.5123, 0.7441, 0.6565], ["Si", 0.7194, 0.4946, 0.8924], ["Si", 0.3659, 0.6548, 0.749], ["O", 0.3225, 0.1488, 0.9654], ["Si", 0.7449, 0.287, 0.8535], ["O", 0.7148, 0.6862, 0.6624], ["Si", 0.3283, 0.4767, 0.6951], ["O", 0.2647, 0.3167, 0.6825], ["O", 0.3401, 0.0222, 0.7399], ["Si", 0.9263, 0.6775, 0.7267], ["Nb", 0.8916, 0.114, 0.8882], ["O", 0.4889, 0.9372, 0.9622], ["O", 0.8516, 0.1878, 0.6221], ["Si", 0.1741, 0.9805, 0.7468], ["O", 0.8257, 0.512, 0.6656], ["O", 0.3432, 0.605, 0.7818], ["Si", 0.8339, 0.5108, 0.6314], ["Si", 0.302, 0.5027, 0.8088], ["O", 0.702, 0.8378, 0.6179], ["Si", 0.0677, 0.5539, 0.8381], ["O", 0.5915, 0.0132, 0.7195], ["Si", 0.8179, 0.7347, 0.8498], ["O", 0.0173, 0.1276, 0.8577], ["O", 0.357, 0.933, 0.8751], ["O", 0.4441, 0.1554, 0.9132], ["O", 0.1771, 0.8259, 0.9653], ["O", 0.5047, 0.5543, 0.6994], ["O", 0.9986, 0.1701, 0.7871], ["O", 0.3291, 0.1615, 0.6218], ["O", 0.7046, 0.8443, 0.7025], ["O", 0.9055, 0.8919, 0.7852], ["O", 0.1575, 0.4832, 0.8243], ["Nb", 0.1594, 0.1717, 0.649], ["O", 0.1491, 0.3152, 0.9668], ["O", 0.0491, 0.8538, 0.7274], ["O", 0.7188, 0.0952, 0.6708], ["O", 0.3997, 0.3569, 0.929], ["O", 0.7219, 0.2955, 0.7047], ["O", 0.6923, 0.363, 0.6199], ["O", 0.4378, 0.5822, 0.8307], ["O", 0.5991, 0.3014, 0.9619], ["O", 0.4777, 0.1029, 0.6775], ["O", 0.4738, 0.9866, 0.7869], ["O", 0.3052, 0.6548, 0.6202], ["O", 0.0585, 0.6658, 0.8155], ["O", 0.7841, 0.4479, 0.9192], ["Si", 0.0075, 0.1749, 0.9533], ["Si", 0.3424, 0.6925, 0.6535], ["O", 0.9835, 0.1376, 0.6657], ["O", 0.9432, 0.3538, 0.6722], ["O", 0.5168, 0.8692, 0.8314], ["O", 0.6483, 0.1693, 0.8283], ["O", 0.6598, 0.361, 0.8691], ["Si", 0.1052, 0.0477, 0.8477], ["Nb", 0.9609, 0.7469, 0.7946], ["Nb", 0.3325, 0.9891, 0.6476], ["O", 0.6185, 0.5509, 0.9068], ["O", 0.9074, 0.6403, 0.7619], ["O", 0.6452, 0.8235, 0.9672], ["O", 0.9039, 0.42, 0.8438], ["O", 0.1847, 0.9433, 0.9148], ["O", 0.3088, 0.8152, 0.665], ["Si", 0.8566, 0.0151, 0.7796], ["O", 0.774, 0.1929, 0.8771], ["O", 0.4837, 0.6728, 0.9272], ["O", 0.031, 0.0284, 0.6204], ["O", 0.5378, 0.7697, 0.7459], ["Si", 0.6695, 0.6815, 0.6951], ["Si", 0.4874, 0.7809, 0.9532], ["Si", 0.6143, 0.7004, 0.6384], ["O", 0.8338, 0.6514, 0.618], ["O", 0.0013, 0.0268, 0.9649], ["O", 0.7997, 0.6535, 0.819], ["O", 0.8591, 0.1676, 0.965]]}, "definitions": "The barrier for holes is the channel's valence edge less the insulator's, and that for electrons is the insulator's conduction edge less the channel's. By our own rule, the glass's valence edge passes over one filled level for every 20 anions, which in oxides usually puts it 0.2 to 0.7 eV under the highest, and with nitrogen can put it further. Its conduction edge passes over up to as many empty levels that are spread over fewer than ten atoms.", "run_times": ["r²SCAN and HSE06 on the channel's crystal (8 atoms): 8 s on 16 vCPUs (Intel Xeon).", "melt, quench and vibrations of the glass with PET-MAD, 6 runs (113 atoms): 2,603 to 3,051 s each on 4 vCPUs (AMD EPYC).", "r²SCAN relaxation of the glass in the DFT code, 6 runs (113 atoms): 96 to 999 s each on 16 vCPUs (AMD EPYC, Intel Xeon).", "levels of the glass in the DFT code, once with HSE06 and twice with dielectric-dependent PBE0, 6 runs (113 atoms): 192 to 512 s each on 16 vCPUs (AMD EPYC, Intel Xeon).", "melt and quench of the insulator on the channel with PET-MAD, 10 runs (287 atoms): 746 to 1,639 s each on 16 vCPUs (AMD EPYC, Intel Xeon).", "r²SCAN relaxation of the stack in the DFT code, 10 runs (383 atoms): 158 to 807 s each on 16 vCPUs (AMD EPYC, Intel Xeon)."]}